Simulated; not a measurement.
{"formula": "Ag5InSn2", "space_group": "I4/mmm", "property": "Bader charges", "method": {"name": "r²SCAN, with Bader's analysis of the density", "program": "our DFT code", "known_error": "In our tests on over 100 crystals, our DFT code's and VASP's mean charges of an element differed by 0.01 e in the median, and by about 0.3 e at most, in perchlorates, where our DFT code's match a calculation with all the electrons."}, "notes": ["A Bader charge is not an oxidation state: in a salt it's usually smaller, and in an alloy it also counts how the atoms share the space.", "Our own script averages the atoms' charges, and gives any maximum of the density on a bond between two like atoms of a non-metal or metalloid to those atoms.", "Electrons between the atoms, as in an electride, count as an atom's unless the density has a maximum there.", "The values leave out spin–orbit coupling.", "The remaining notes are on the crystal's structure and ground state.", "r²SCAN puts grey tin, the reference for Sn, about 0.1 eV per atom too far below white tin, the metal (against the real difference in Mehl et al., arXiv:2010.07168). So a metal's formation energy can be about 0.1 eV too high for each Sn atom, as our fit to measured intermetallics also finds, with a wide scatter. That changes its energy above the hull only where elemental Sn is a competing phase."], "structure": {"cell": {"a": 6.091, "c": 8.57}, "sites": [["Ag", "2a", 0, 0, 0], ["Ag", "8f", 0.25, 0.25, 0.25], ["In", "2b", 0, 0, 0.5], ["Sn", "4c", 0, 0.5, 0]], "relaxed_in": "r²SCAN", "starting_structure": "a calculated one from the Alexandria database"}, "values": {"mean_charges_e": {"Ag": -0.11, "In": 0.31, "Sn": 0.11}, "mean_basin_volumes_Å3": {"Ag": 19.1, "In": 19.6, "Sn": 22.1}}, "ground_state": {"method": "r²SCAN", "program": "our DFT code", "energy_above_hull_meV_per_atom": 99, "magnetic_order": "none"}, "run_times": {"this_property": ["Our DFT code, r²SCAN single point with Bader charges (8 atoms, 8×8×8 k-mesh): 15 s on 4 vCPUs (AMD EPYC)."]}}